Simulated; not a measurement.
{"material": "amorphous Al₂O₃ on InAs", "family": "amorphous insulators on silicon, germanium and other cubic channels", "design": {"channel": "InAs", "host": "Al", "guest": null, "share": 0.1, "nitrogen": 0}, "what": "one periodic stack of amorphous Al₂O₃ and InAs(001), with two interfaces", "formula": "Al74In48As40O123", "method": "A stack is periodic, with two abrupt interfaces on InAs(001), and has no native oxide, interlayer, hydrogen or fixed charge. Both of the channel's faces end in In. The insulator has just enough extra anions to take the electrons of the faces' cut bonds. The insulator was melted and quenched between the faces by the learned potential PET-MAD, with every mass set to 25 u, under restraints that keep the channel whole, its back bonds free of anions, the anions apart and the film unpolarised. Then r²SCAN relaxed it for up to about eight steps at one k-point, with the channel's inner planes held, and lined up the two sides by the potentials at their atoms. The insulator's edges are medians over 6 cells of the glass alone, which PET-MAD quenched and r²SCAN relaxed. They are from PBE0 with 1/ε∞ of exact exchange, in one snapshot of PET-MAD's zero-point and 300 K vibrations. The channel's edges are HSE06's at r²SCAN's lattice, with the valence edge raised as spin–orbit coupling raises r²SCAN's. The code is our DFT code, but for the channel's lattice and spin–orbit shift and the glass's ε∞, which are VASP's.", "check_against_measurements": {"summary": "This method failed its check, against internal photoemission from one group on 12 channels and photoemission from seven groups on silicon. Between channels, a change in the insulator's conduction edge over the channel's valence edge was 0.68 eV off (root mean square), where 0.5 was allowed and predicting no change gives 0.70. A change of insulator was 0.69 eV off for electrons, against 0.64, and 0.87 for holes, against 0.92. Without silica, both were about twice as far off as predicting no change. Against internal photoemission, the conduction edges of insulators other than silica lay 0.5 eV too low on silicon, on average, and 0.5 eV too high on germanium. Barriers for holes were 0.7 eV too high on average, and Al₂O₃'s and HfO₂'s on silicon 0.9 to 2.3 eV too high. Nine of the alloy channels weren't compared, SiGe among them. The channel's gap, which the barrier for electrons subtracts, is unchecked, as are the density, the permittivity and the bonds.", "properties": {}}, "caveats": ["The potential feels no long-range field, and it sets where the ions near the interface end up, and so the interface's dipole. Melting eight pairs again in r²SCAN moved their mean barriers by up to 0.7 eV, and the standard errors leave that out.", "A stack has a gap if r²SCAN gives it over 0.3 eV at its one k-point. The others are averaged in, and the mean is unsound if they are the majority.", "By our own rule, a cell is partly crystallised if its cations' strongest Bragg peak is over half a perfect crystal's. Glassy ones have 0.15 to 0.4 of it, and some lie between.", "The hybrid's gaps of these glasses can miss those of real films by about 2 eV either way. Silica's is 9.9 eV against a measured 8.9 (Afanas'ev and Stesmans, 2000)."], "against_photoemission": "In this design's mean, the insulator's conduction edge over the channel's valence edge is 0.14 eV above one group's measured value, and the barrier for holes is 1.06 eV above what follows from that group's gap of the insulator.", "this_stack": {"electron_barrier_ev": 3.169, "hole_barrier_ev": 3.845, "r2scan_gap_at_one_k_point_ev": 1.151}, "mean_of_all_stacks": {"electron_barrier_ev": 3.353, "hole_barrier_ev": 3.661, "percent_with_a_gap": 100.0}, "partly_crystallised": false, "strongest_bragg_peak_of_the_cations": 0.199, "mean_atom_of_the_channel_faces": {"bonds_to_insulator_anions": 2.562, "bonds_to_insulator_cations": 0.688, "bonds_along_the_face": 0.0, "share_with_under_four_bonds": 0.0}, "largest_force_left_ev_angstrom": 0.135, "quench_ps": 13.8, "structure_from_learned_potential": {"lattice_angstrom": [[12.219, 0.0, 0.0], [0.0, 12.219, 0.0], [0.0, 0.0, 32.514]], "sites_fractional": [["In", 0.0517, 0.0508, 0.4601], ["In", 0.2639, 0.262, 0.471], ["In", 0.0208, 0.5292, 0.4716], ["In", 0.2679, 0.7337, 0.4795], ["In", 0.5157, 0.0071, 0.4721], ["In", 0.7316, 0.2519, 0.4691], ["In", 0.4858, 0.5319, 0.4617], ["In", 0.7311, 0.7685, 0.4676], ["As", 0.1276, 0.3855, 0.4248], ["As", 0.3796, 0.1267, 0.4253], ["As", 0.1429, 0.8755, 0.4285], ["As", 0.3635, 0.6451, 0.4131], ["As", 0.6227, 0.3916, 0.4234], ["As", 0.8787, 0.1395, 0.4239], ["As", 0.6274, 0.8941, 0.4167], ["As", 0.8769, 0.6411, 0.4269], ["In", 0.0055, 0.2618, 0.3761], ["In", 0.2564, 0.0016, 0.3767], ["In", 0.0072, 0.7578, 0.3781], ["In", 0.2479, 0.4997, 0.3743], ["In", 0.5036, 0.2544, 0.3772], ["In", 0.7627, 0.0135, 0.3736], ["In", 0.5066, 0.759, 0.3729], ["In", 0.7589, 0.508, 0.3774], ["As", 0.125, 0.125, 0.3288], ["As", 0.375, 0.375, 0.3288], ["As", 0.125, 0.625, 0.3288], ["As", 0.375, 0.875, 0.3288], ["As", 0.625, 0.125, 0.3288], ["As", 0.875, 0.375, 0.3288], ["As", 0.625, 0.625, 0.3288], ["As", 0.875, 0.875, 0.3288], ["In", 0.0, 0.0, 0.2818], ["In", 0.25, 0.25, 0.2818], ["In", 0.0, 0.5, 0.2818], ["In", 0.25, 0.75, 0.2818], ["In", 0.5, 0.0, 0.2818], ["In", 0.75, 0.25, 0.2818], ["In", 0.5, 0.5, 0.2818], ["In", 0.75, 0.75, 0.2818], ["As", 0.125, 0.375, 0.2349], ["As", 0.375, 0.125, 0.2349], ["As", 0.125, 0.875, 0.2349], ["As", 0.375, 0.625, 0.2349], ["As", 0.625, 0.375, 0.2349], ["As", 0.875, 0.125, 0.2349], ["As", 0.625, 0.875, 0.2349], ["As", 0.875, 0.625, 0.2349], ["In", 0.0, 0.25, 0.1879], ["In", 0.25, 0.0, 0.1879], ["In", 0.0, 0.75, 0.1879], ["In", 0.25, 0.5, 0.1879], ["In", 0.5, 0.25, 0.1879], ["In", 0.75, 0.0, 0.1879], ["In", 0.5, 0.75, 0.1879], ["In", 0.75, 0.5, 0.1879], ["As", 0.125, 0.125, 0.1409], ["As", 0.375, 0.375, 0.1409], ["As", 0.125, 0.625, 0.1409], ["As", 0.375, 0.875, 0.1409], ["As", 0.625, 0.125, 0.1409], ["As", 0.875, 0.375, 0.1409], ["As", 0.625, 0.625, 0.1409], ["As", 0.875, 0.875, 0.1409], ["In", 0.9963, 0.0038, 0.0945], ["In", 0.2562, 0.2416, 0.0947], ["In", 0.0103, 0.4895, 0.0955], ["In", 0.2554, 0.7446, 0.094], ["In", 0.5038, 0.9973, 0.0926], ["In", 0.7585, 0.2417, 0.0963], ["In", 0.4974, 0.5064, 0.0953], ["In", 0.7499, 0.7477, 0.0945], ["As", 0.1406, 0.3706, 0.0463], ["As", 0.3659, 0.1107, 0.0453], ["As", 0.1187, 0.8688, 0.0528], ["As", 0.3833, 0.6265, 0.0438], ["As", 0.6281, 0.3717, 0.0571], ["As", 0.8851, 0.135, 0.0442], ["As", 0.644, 0.8827, 0.0445], ["As", 0.8703, 0.6042, 0.0533], ["In", 0.0373, 0.2352, 0.9982], ["In", 0.238, 0.9744, 0.9995], ["In", 0.0095, 0.7204, 0.0136], ["In", 0.2716, 0.4852, 0.9981], ["In", 0.5014, 0.2518, 0.0136], ["In", 0.7611, 0.0204, 0.9947], ["In", 0.496, 0.777, 0.0029], ["In", 0.764, 0.4612, 0.0073], ["Al", 0.4934, 0.8836, 0.6895], ["Al", 0.4095, 0.9303, 0.5564], ["Al", 0.5577, 0.3476, 0.7669], ["O", 0.6954, 0.5681, 0.965], ["O", 0.1619, 0.1148, 0.5848], ["Al", 0.033, 0.9635, 0.8495], ["O", 0.1889, 0.2788, 0.8835], ["O", 0.5121, 0.5855, 0.8224], ["O", 0.4921, 0.2184, 0.7628], ["O", 0.8817, 0.8304, 0.6526], ["Al", 0.7927, 0.6447, 0.9383], ["O", 0.0541, 0.0629, 0.8952], ["O", 0.5127, 0.0255, 0.7038], ["O", 0.4116, 0.0185, 0.9218], ["O", 0.3666, 0.4055, 0.4772], ["O", 0.7279, 0.7026, 0.8266], ["Al", 0.3119, 0.3677, 0.6658], ["O", 0.2543, 0.7079, 0.5739], ["Al", 0.549, 0.9147, 0.8238], ["O", 0.3684, 0.8899, 0.7278], ["O", 0.6127, 0.8618, 0.5145], ["Al", 0.8369, 0.7613, 0.5598], ["O", 0.3592, 0.863, 0.9814], ["O", 0.3197, 0.504, 0.6848], ["O", 0.8714, 0.2429, 0.696], ["Al", 0.8084, 0.5908, 0.7634], ["Al", 0.4797, 0.3763, 0.9333], ["O", 0.8574, 0.5815, 0.6248], ["O", 0.7778, 0.0426, 0.6546], ["O", 0.6139, 0.3381, 0.95], ["Al", 0.5115, 0.466, 0.8478], ["Al", 0.9101, 0.7512, 0.7], ["O", 0.6014, 0.5288, 0.6859], ["O", 0.7625, 0.3562, 0.8772], ["O", 0.688, 0.0566, 0.5695], ["Al", 0.3278, 0.2759, 0.8615], ["Al", 0.7369, 0.8169, 0.6486], ["Al", 0.356, 0.6508, 0.6694], ["Al", 0.6353, 0.6703, 0.7071], ["O", 0.6285, 0.9306, 0.8675], ["O", 0.9219, 0.9383, 0.9635], ["O", 0.4109, 0.2647, 0.9102], ["O", 0.0941, 0.2984, 0.5684], ["Al", 0.1597, 0.8261, 0.9001], ["O", 0.7646, 0.7785, 0.9198], ["O", 0.4341, 0.5902, 0.6245], ["Al", 0.2299, 0.8047, 0.6122], ["Al", 0.8966, 0.1056, 0.678], ["Al", 0.2312, 0.247, 0.5846], ["O", 0.5499, 0.7799, 0.7208], ["O", 0.4358, 0.4106, 0.7537], ["Al", 0.8742, 0.3402, 0.5399], ["O", 0.5319, 0.7944, 0.7968], ["O", 0.1538, 0.4796, 0.8495], ["Al", 0.2563, 0.0509, 0.6186], ["Al", 0.8047, 0.0848, 0.6024], ["O", 0.9383, 0.6617, 0.8456], ["O", 0.4889, 0.4622, 0.5448], ["O", 0.8092, 0.4983, 0.8082], ["O", 0.3252, 0.1015, 0.7634], ["O", 0.9169, 0.2097, 0.5296], ["Al", 0.9429, 0.9224, 0.5398], ["O", 0.549, 0.0333, 0.7929], ["Al", 0.9176, 0.5299, 0.5742], ["Al", 0.51, 0.7452, 0.5134], ["Al", 0.6657, 0.2071, 0.9435], ["O", 0.9044, 0.7007, 0.7587], ["O", 0.1301, 0.1769, 0.4933], ["Al", 0.3006, 0.8504, 0.84], ["O", 0.1104, 0.0905, 0.9788], ["O", 0.5504, 0.2589, 0.5717], ["O", 0.3959, 0.8498, 0.5106], ["O", 0.4138, 0.3885, 0.9812], ["Al", 0.8023, 0.2011, 0.7412], ["Al", 0.6467, 0.9155, 0.5632], ["O", 0.8861, 0.1887, 0.6218], ["O", 0.7764, 0.4071, 0.6577], ["O", 0.9313, 0.4685, 0.5216], ["O", 0.1149, 0.8778, 0.6301], ["Al", 0.4608, 0.1306, 0.8978], ["O", 0.0212, 0.5094, 0.9042], ["O", 0.5294, 0.8107, 0.9368], ["O", 0.9948, 0.8647, 0.8899], ["O", 0.9046, 0.0758, 0.7376], ["Al", 0.4091, 0.0709, 0.8058], ["O", 0.1758, 0.6511, 0.733], ["O", 0.1107, 0.6842, 0.8149], ["O", 0.6812, 0.345, 0.7402], ["O", 0.4274, 0.7847, 0.6534], ["O", 0.6029, 0.3753, 0.818], ["Al", 0.9013, 0.8296, 0.9284], ["Al", 0.5275, 0.4854, 0.6403], ["O", 0.7978, 0.6242, 0.5578], ["O", 0.6204, 0.1427, 0.4931], ["O", 0.3134, 0.8126, 0.8931], ["Al", 0.9806, 0.7456, 0.8017], ["O", 0.4527, 0.3598, 0.6426], ["O", 0.7123, 0.9784, 0.9355], ["O", 0.2271, 0.7108, 0.6558], ["O", 0.9989, 0.0182, 0.6609], ["Al", 0.8088, 0.6043, 0.8474], ["O", 0.5964, 0.6649, 0.4811], ["Al", 0.3462, 0.2587, 0.7557], ["O", 0.2407, 0.0123, 0.6721], ["O", 0.3466, 0.169, 0.615], ["Al", 0.9727, 0.9036, 0.6207], ["Al", 0.0097, 0.0087, 0.7665], ["O", 0.816, 0.2476, 0.7953], ["O", 0.97, 0.8063, 0.5737], ["O", 0.0322, 0.0158, 0.522], ["O", 0.6234, 0.904, 0.6603], ["O", 0.3747, 0.4156, 0.8544], ["Al", 0.6072, 0.6718, 0.8026], ["O", 0.2815, 0.5372, 0.7834], ["Al", 0.7139, 0.4395, 0.7026], ["O", 0.6454, 0.6938, 0.6342], ["O", 0.3093, 0.277, 0.5401], ["O", 0.762, 0.734, 0.6966], ["O", 0.4043, 0.9444, 0.8319], ["O", 0.1258, 0.6148, 0.9912], ["Al", 0.7514, 0.3662, 0.8227], ["O", 0.3146, 0.7663, 0.7958], ["Al", 0.0688, 0.6025, 0.86], ["Al", 0.9098, 0.5176, 0.6702], ["O", 0.2885, 0.5038, 0.5595], ["O", 0.8324, 0.5137, 0.7188], ["O", 0.2956, 0.2821, 0.7074], ["O", 0.9273, 0.6976, 0.9531], ["O", 0.8418, 0.8413, 0.5139], ["O", 0.5175, 0.6918, 0.5652], ["O", 0.6295, 0.1455, 0.9898], ["Al", 0.6982, 0.4476, 0.9193], ["Al", 0.1054, 0.9456, 0.6832], ["O", 0.6334, 0.4785, 0.6011], ["O", 0.6035, 0.1471, 0.8985], ["Al", 0.7212, 0.0606, 0.8895], ["Al", 0.8707, 0.2996, 0.912], ["Al", 0.4078, 0.5939, 0.5639], ["Al", 0.6096, 0.3886, 0.5579], ["Al", 0.0814, 0.3978, 0.6081], ["O", 0.7984, 0.1755, 0.9267], ["O", 0.5208, 0.8896, 0.5885], ["O", 0.4694, 0.0504, 0.5372], ["O", 0.665, 0.614, 0.7565], ["O", 0.7745, 0.5608, 0.8955], ["Al", 0.5833, 0.1377, 0.5448], ["O", 0.1384, 0.6276, 0.5048], ["O", 0.9898, 0.6338, 0.6825], ["Al", 0.3994, 0.8802, 0.9293], ["Al", 0.1022, 0.588, 0.94], ["O", 0.1511, 0.8981, 0.9467], ["Al", 0.5222, 0.7566, 0.6134], ["Al", 0.218, 0.667, 0.7811], ["O", 0.2059, 0.4772, 0.9382], ["Al", 0.7234, 0.5921, 0.6058], ["O", 0.9984, 0.4056, 0.6544], ["O", 0.1694, 0.903, 0.8512], ["O", 0.3031, 0.9274, 0.5936], ["Al", 0.2788, 0.0061, 0.726], ["Al", 0.067, 0.203, 0.8926], ["O", 0.1331, 0.9944, 0.7371], ["O", 0.5823, 0.1522, 0.642], ["Al", 0.3603, 0.4052, 0.5302], ["O", 0.7405, 0.8334, 0.5903], ["Al", 0.5608, 0.0995, 0.7456], ["Al", 0.176, 0.5953, 0.556], ["Al", 0.1154, 0.699, 0.6908], ["O", 0.6887, 0.1205, 0.7251], ["O", 0.3964, 0.6384, 0.5089], ["Al", 0.0459, 0.9971, 0.9444], ["Al", 0.6482, 0.8623, 0.9146], ["O", 0.9022, 0.9924, 0.5849], ["Al", 0.3561, 0.5199, 0.7373], ["O", 0.1301, 0.6846, 0.9008], ["O", 0.2783, 0.2994, 0.8035], ["O", 0.8193, 0.3931, 0.9514], ["O", 0.5527, 0.4674, 0.8995], ["Al", 0.8786, 0.3175, 0.6433], ["Al", 0.6402, 0.0528, 0.6726], ["Al", 0.0557, 0.165, 0.5419], ["O", 0.0154, 0.0853, 0.814], ["O", 0.0186, 0.2857, 0.9352], ["O", 0.8172, 0.0616, 0.8515], ["O", 0.8914, 0.3896, 0.59], ["O", 0.0663, 0.5353, 0.585], ["O", 0.0444, 0.8226, 0.7051], ["Al", 0.4804, 0.226, 0.6206], ["O", 0.3964, 0.6543, 0.7257], ["O", 0.2171, 0.3538, 0.6253], ["Al", 0.8966, 0.1611, 0.8294], ["O", 0.9524, 0.2549, 0.8655], ["Al", 0.4263, 0.7765, 0.7559], ["Al", 0.2647, 0.438, 0.819], ["O", 0.727, 0.347, 0.5291], ["O", 0.398, 0.1547, 0.8482], ["Al", 0.1313, 0.411, 0.899], ["O", 0.9888, 0.8893, 0.8009]]}, "structure_after_r2scan": {"lattice_angstrom": [[12.219, 0.0, 0.0], [0.0, 12.219, 0.0], [0.0, 0.0, 32.514]], "sites_fractional": [["In", 0.0457, 0.0408, 0.4573], ["In", 0.2563, 0.2563, 0.4698], ["In", 0.0057, 0.5128, 0.4733], ["In", 0.258, 0.7243, 0.4842], ["In", 0.5169, 0.0019, 0.472], ["In", 0.7522, 0.2349, 0.4768], ["In", 0.4827, 0.5225, 0.4602], ["In", 0.7254, 0.7616, 0.4658], ["As", 0.1203, 0.3803, 0.4244], ["As", 0.379, 0.1226, 0.4259], ["As", 0.1419, 0.8671, 0.429], ["As", 0.356, 0.6419, 0.4146], ["As", 0.6305, 0.3787, 0.4286], ["As", 0.8758, 0.1304, 0.4213], ["As", 0.6233, 0.8894, 0.4157], ["As", 0.8729, 0.634, 0.427], ["In", 0.0014, 0.2569, 0.3757], ["In", 0.2547, 0.9982, 0.3776], ["In", 0.0037, 0.7536, 0.3789], ["In", 0.2442, 0.4965, 0.3751], ["In", 0.505, 0.254, 0.3793], ["In", 0.7577, 0.0079, 0.373], ["In", 0.5001, 0.7524, 0.3739], ["In", 0.7522, 0.501, 0.3788], ["As", 0.125, 0.125, 0.3288], ["As", 0.375, 0.375, 0.3288], ["As", 0.125, 0.625, 0.3288], ["As", 0.375, 0.875, 0.3288], ["As", 0.625, 0.125, 0.3288], ["As", 0.875, 0.375, 0.3288], ["As", 0.625, 0.625, 0.3288], ["As", 0.875, 0.875, 0.3288], ["In", 0.0, 0.0, 0.2818], ["In", 0.25, 0.25, 0.2818], ["In", 0.0, 0.5, 0.2818], ["In", 0.25, 0.75, 0.2818], ["In", 0.5, 0.0, 0.2818], ["In", 0.75, 0.25, 0.2818], ["In", 0.5, 0.5, 0.2818], ["In", 0.75, 0.75, 0.2818], ["As", 0.125, 0.375, 0.2349], ["As", 0.375, 0.125, 0.2349], ["As", 0.125, 0.875, 0.2349], ["As", 0.375, 0.625, 0.2349], ["As", 0.625, 0.375, 0.2349], ["As", 0.875, 0.125, 0.2349], ["As", 0.625, 0.875, 0.2349], ["As", 0.875, 0.625, 0.2349], ["In", 0.0, 0.25, 0.1879], ["In", 0.25, 0.0, 0.1879], ["In", 0.0, 0.75, 0.1879], ["In", 0.25, 0.5, 0.1879], ["In", 0.5, 0.25, 0.1879], ["In", 0.75, 0.0, 0.1879], ["In", 0.5, 0.75, 0.1879], ["In", 0.75, 0.5, 0.1879], ["As", 0.125, 0.125, 0.1409], ["As", 0.375, 0.375, 0.1409], ["As", 0.125, 0.625, 0.1409], ["As", 0.375, 0.875, 0.1409], ["As", 0.625, 0.125, 0.1409], ["As", 0.875, 0.375, 0.1409], ["As", 0.625, 0.625, 0.1409], ["As", 0.875, 0.875, 0.1409], ["In", 0.9976, 0.0023, 0.0934], ["In", 0.2552, 0.2413, 0.0936], ["In", 0.0093, 0.4899, 0.0949], ["In", 0.2549, 0.7445, 0.0931], ["In", 0.5038, 0.9967, 0.0918], ["In", 0.7597, 0.2403, 0.0956], ["In", 0.4976, 0.5059, 0.0947], ["In", 0.7504, 0.7468, 0.0939], ["As", 0.1352, 0.3668, 0.0445], ["As", 0.3652, 0.1092, 0.0437], ["As", 0.1179, 0.8666, 0.0504], ["As", 0.38, 0.6217, 0.0424], ["As", 0.6293, 0.3708, 0.0562], ["As", 0.8828, 0.1308, 0.042], ["As", 0.6423, 0.8792, 0.043], ["As", 0.8694, 0.6021, 0.0512], ["In", 0.0334, 0.2313, 0.9947], ["In", 0.2372, 0.9733, 0.9967], ["In", 0.0096, 0.7166, 0.0104], ["In", 0.2688, 0.4777, 0.9967], ["In", 0.5041, 0.2488, 0.0128], ["In", 0.7583, 0.0138, 0.9922], ["In", 0.4928, 0.7722, 0.0019], ["In", 0.7661, 0.4549, 0.005], ["Al", 0.484, 0.8793, 0.6887], ["Al", 0.397, 0.9244, 0.5555], ["Al", 0.546, 0.3441, 0.7661], ["O", 0.6917, 0.5578, 0.9628], ["O", 0.1461, 0.1088, 0.5826], ["Al", 0.0289, 0.9506, 0.8485], ["O", 0.1814, 0.2671, 0.8798], ["O", 0.5074, 0.5808, 0.8219], ["O", 0.4821, 0.2155, 0.7605], ["O", 0.8683, 0.833, 0.6526], ["Al", 0.7866, 0.6373, 0.9359], ["O", 0.0463, 0.0525, 0.8927], ["O", 0.5013, 0.0206, 0.7034], ["O", 0.3995, 0.0122, 0.9207], ["O", 0.358, 0.4005, 0.4766], ["O", 0.7295, 0.6894, 0.8193], ["Al", 0.2928, 0.3652, 0.6636], ["O", 0.2193, 0.7189, 0.5661], ["Al", 0.541, 0.9082, 0.8219], ["O", 0.3596, 0.8827, 0.727], ["O", 0.6018, 0.8588, 0.514], ["Al", 0.8247, 0.7596, 0.5599], ["O", 0.3551, 0.8568, 0.9806], ["O", 0.3062, 0.5027, 0.6818], ["O", 0.8603, 0.2214, 0.6947], ["Al", 0.7954, 0.5864, 0.7616], ["Al", 0.4741, 0.3695, 0.9319], ["O", 0.8395, 0.5699, 0.6278], ["O", 0.7665, 0.0479, 0.654], ["O", 0.6083, 0.3294, 0.9479], ["Al", 0.5032, 0.4605, 0.8466], ["Al", 0.8996, 0.7504, 0.6995], ["O", 0.5858, 0.5259, 0.684], ["O", 0.7552, 0.3488, 0.8751], ["O", 0.6703, 0.0467, 0.5704], ["Al", 0.3204, 0.2695, 0.8595], ["Al", 0.7247, 0.8133, 0.6486], ["Al", 0.3418, 0.6517, 0.6684], ["Al", 0.6236, 0.6668, 0.7046], ["O", 0.6196, 0.9211, 0.8655], ["O", 0.9169, 0.933, 0.9609], ["O", 0.4037, 0.2597, 0.9082], ["O", 0.0707, 0.289, 0.5671], ["Al", 0.155, 0.8163, 0.8989], ["O", 0.7582, 0.77, 0.9162], ["O", 0.4252, 0.5924, 0.6224], ["Al", 0.208, 0.8058, 0.6077], ["Al", 0.8773, 0.076, 0.6885], ["Al", 0.2105, 0.2428, 0.5838], ["O", 0.542, 0.7768, 0.7197], ["O", 0.4324, 0.4113, 0.7503], ["Al", 0.8619, 0.3239, 0.5493], ["O", 0.5262, 0.7874, 0.7952], ["O", 0.1442, 0.4657, 0.8481], ["Al", 0.2409, 0.0471, 0.6169], ["Al", 0.7855, 0.0839, 0.6017], ["O", 0.9332, 0.6468, 0.844], ["O", 0.4799, 0.4516, 0.544], ["O", 0.8005, 0.4876, 0.8051], ["O", 0.3176, 0.0941, 0.7616], ["O", 0.9022, 0.2118, 0.52], ["Al", 0.9268, 0.9224, 0.5395], ["O", 0.5384, 0.0284, 0.7919], ["Al", 0.9073, 0.5297, 0.5737], ["Al", 0.5036, 0.7398, 0.5125], ["Al", 0.6601, 0.1985, 0.9413], ["O", 0.8983, 0.6902, 0.7564], ["O", 0.1221, 0.1678, 0.4904], ["Al", 0.2961, 0.8381, 0.8393], ["O", 0.1071, 0.0873, 0.9752], ["O", 0.5326, 0.252, 0.5712], ["O", 0.3863, 0.8405, 0.5107], ["O", 0.4117, 0.3838, 0.9801], ["Al", 0.7667, 0.2271, 0.7367], ["Al", 0.6304, 0.9075, 0.5638], ["O", 0.8348, 0.2139, 0.6026], ["O", 0.7385, 0.374, 0.6567], ["O", 0.9154, 0.4589, 0.5238], ["O", 0.1006, 0.8829, 0.6287], ["Al", 0.4508, 0.124, 0.8969], ["O", 0.0166, 0.5026, 0.9037], ["O", 0.5238, 0.8046, 0.9357], ["O", 0.99, 0.8528, 0.8883], ["O", 0.8938, 0.029, 0.7383], ["Al", 0.3976, 0.062, 0.8051], ["O", 0.1745, 0.6633, 0.7294], ["O", 0.1041, 0.6685, 0.8123], ["O", 0.6703, 0.3424, 0.7382], ["O", 0.4177, 0.7806, 0.6536], ["O", 0.5946, 0.3692, 0.8164], ["Al", 0.8941, 0.823, 0.9266], ["Al", 0.511, 0.4812, 0.6396], ["O", 0.7897, 0.6219, 0.5598], ["O", 0.6203, 0.1358, 0.4943], ["O", 0.3097, 0.8029, 0.8923], ["Al", 0.9744, 0.7295, 0.8005], ["O", 0.4331, 0.3578, 0.6398], ["O", 0.7075, 0.97, 0.9328], ["O", 0.2144, 0.7099, 0.6506], ["O", 0.9852, 0.0233, 0.6597], ["Al", 0.8032, 0.5926, 0.8448], ["O", 0.5893, 0.6618, 0.4789], ["Al", 0.3343, 0.2486, 0.7535], ["O", 0.2299, 0.0106, 0.671], ["O", 0.3278, 0.1672, 0.6137], ["Al", 0.9579, 0.9077, 0.6204], ["Al", 0.0043, 0.9853, 0.7666], ["O", 0.8043, 0.2441, 0.7912], ["O", 0.9557, 0.8085, 0.574], ["O", 0.0123, 0.0153, 0.5191], ["O", 0.615, 0.9039, 0.66], ["O", 0.3671, 0.409, 0.8507], ["Al", 0.6008, 0.6647, 0.8002], ["O", 0.2653, 0.5255, 0.7785], ["Al", 0.6969, 0.4388, 0.6991], ["O", 0.6329, 0.6907, 0.6358], ["O", 0.2878, 0.2769, 0.5395], ["O", 0.7527, 0.7297, 0.6963], ["O", 0.3959, 0.9348, 0.8298], ["O", 0.1269, 0.6123, 0.9878], ["Al", 0.743, 0.3583, 0.8213], ["O", 0.3101, 0.7539, 0.7952], ["Al", 0.0639, 0.5898, 0.8585], ["Al", 0.9092, 0.5168, 0.6712], ["O", 0.2835, 0.5056, 0.5599], ["O", 0.8188, 0.5073, 0.7154], ["O", 0.2846, 0.281, 0.7059], ["O", 0.9183, 0.693, 0.952], ["O", 0.8303, 0.8364, 0.5133], ["O", 0.5194, 0.6818, 0.5638], ["O", 0.6266, 0.1381, 0.9879], ["Al", 0.6922, 0.4403, 0.9181], ["Al", 0.0929, 0.9492, 0.6821], ["O", 0.6177, 0.4778, 0.6009], ["O", 0.5939, 0.1379, 0.8971], ["Al", 0.7121, 0.0528, 0.887], ["Al", 0.8638, 0.2902, 0.9083], ["Al", 0.4136, 0.5802, 0.5614], ["Al", 0.5991, 0.3793, 0.5601], ["Al", 0.0537, 0.3899, 0.6079], ["O", 0.7917, 0.1663, 0.9232], ["O", 0.5047, 0.8773, 0.588], ["O", 0.459, 0.0435, 0.536], ["O", 0.6519, 0.6039, 0.7532], ["O", 0.7649, 0.554, 0.8928], ["Al", 0.5714, 0.1317, 0.5449], ["O", 0.1288, 0.6075, 0.5034], ["O", 0.9836, 0.6348, 0.6808], ["Al", 0.3936, 0.873, 0.9284], ["Al", 0.1053, 0.5778, 0.9374], ["O", 0.1469, 0.8914, 0.9448], ["Al", 0.5067, 0.7435, 0.6129], ["Al", 0.2112, 0.6595, 0.7785], ["O", 0.2018, 0.4629, 0.9363], ["Al", 0.7098, 0.5888, 0.6067], ["O", 0.9801, 0.3938, 0.6587], ["O", 0.1656, 0.8922, 0.8499], ["O", 0.289, 0.9249, 0.5918], ["Al", 0.2704, 0.9975, 0.7246], ["Al", 0.0588, 0.1918, 0.887], ["O", 0.1272, 0.9862, 0.7365], ["O", 0.5615, 0.1462, 0.6412], ["Al", 0.3472, 0.401, 0.5296], ["O", 0.7273, 0.828, 0.5904], ["Al", 0.5494, 0.0945, 0.7449], ["Al", 0.1643, 0.5891, 0.5559], ["Al", 0.1071, 0.7043, 0.688], ["O", 0.6762, 0.1201, 0.7235], ["O", 0.3932, 0.6306, 0.5088], ["Al", 0.042, 0.9904, 0.9427], ["Al", 0.642, 0.8541, 0.9126], ["O", 0.8883, 0.9962, 0.5843], ["Al", 0.348, 0.5142, 0.7341], ["O", 0.1292, 0.6743, 0.8979], ["O", 0.2706, 0.2918, 0.8006], ["O", 0.8148, 0.3832, 0.9484], ["O", 0.5461, 0.46, 0.898], ["Al", 0.8559, 0.3056, 0.644], ["Al", 0.6262, 0.0514, 0.6713], ["Al", 0.0417, 0.16, 0.5374], ["O", 0.0062, 0.0701, 0.8123], ["O", 0.0158, 0.2817, 0.9292], ["O", 0.798, 0.0572, 0.846], ["O", 0.897, 0.395, 0.594], ["O", 0.0552, 0.5326, 0.5859], ["O", 0.032, 0.8241, 0.7028], ["Al", 0.4619, 0.222, 0.6196], ["O", 0.3896, 0.6485, 0.7237], ["O", 0.1933, 0.3486, 0.6242], ["Al", 0.8848, 0.149, 0.8238], ["O", 0.9416, 0.2415, 0.8609], ["Al", 0.4192, 0.7695, 0.7547], ["Al", 0.254, 0.4295, 0.8162], ["O", 0.7186, 0.3377, 0.5352], ["O", 0.3884, 0.1466, 0.847], ["Al", 0.1195, 0.3959, 0.8989], ["O", 0.987, 0.8716, 0.8013]]}, "definitions": "The barrier for holes is the channel's valence edge less the insulator's, and that for electrons is the insulator's conduction edge less the channel's. By our own rule, the glass's valence edge passes over one filled level for every 20 anions, which in oxides usually puts it 0.2 to 0.7 eV under the highest, and with nitrogen can put it further. Its conduction edge passes over up to as many empty levels that are spread over fewer than ten atoms.", "run_times": ["r²SCAN and HSE06 on the channel's crystal in our DFT code (8 atoms): 52 s on 16 vCPUs (AMD EPYC).", "melt, quench and vibrations of the glass with PET-MAD, 6 runs (125 atoms): 1,840 to 2,189 s each on 4 vCPUs (Intel Xeon).", "r²SCAN relaxation of the glass in our DFT code, 6 runs (125 atoms): 111 to 282 s each on 16 vCPUs (AMD EPYC, Intel Xeon).", "levels of the glass in our DFT code, once with HSE06 and twice with dielectric-dependent PBE0, 6 runs (125 atoms): 141 to 354 s each on 16 vCPUs (AMD EPYC, Intel Xeon).", "melt and quench of the insulator on the channel with PET-MAD, 10 runs (285 atoms): 770 to 1,747 s each on 16 vCPUs (AMD EPYC, Intel Xeon).", "r²SCAN relaxation of the stack in our DFT code, 10 runs (285 atoms): 229 to 521 s each on 16 vCPUs (AMD EPYC, Intel Xeon)."]}